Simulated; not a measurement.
{"formula": "MnNiSi", "space_group": "P2_1/m", "property": "orbital make-up of the electronic states", "method": {"name": "r²SCAN, with Löwdin's projections of the states", "program": "our DFT code", "known_error": "In our tests on 61 crystals, our DFT code and VASP agreed within 0.05 eV on a centre and 1 point on a share nine times in ten, but another choice of orbitals often changes a share by 10 to 60% of itself, and typically moves a centre by 0.1 eV, or by 0.3 for an early metal's d and 0.7 for a metal's p."}, "notes": ["Our DFT code projects the states on free atoms' orbitals, made orthogonal by Löwdin's method, and our own script averages over energy, so counts and shares are approximate.", "A shell's centre is the mean energy of the middle 80% of its filled states, over all its element's atoms, and its marks are the means around their 10% and 90% points. Its count includes its share of the bonds, so a formally empty shell has one too.", "Energies are from the Fermi level, and states are counted down to −12 eV, or −17 for Si 3p. A shell may have gaps between its marks, so its centre is a mean and needn't be a level. Weight in a distant band can pull a mark far out, and the centre too.", "Densities of states are of both spins, and are converged to about 5%, except beside narrow peaks and in dips. Those at the Fermi level are averaged over about 0.1 eV, so beside a steep edge they take in its tail.", "The rest of the states lies in shells that aren't named, such as most elements' outer s, or in no orbital, as between the atoms. Most metals' empty p shells aren't projected on, so their neighbours' counts and shares take in part of that weight.", "The remaining notes are on the crystal's structure and ground state.", "r²SCAN can give a metal moments that are too large, or that the real one lacks, and can choose the wrong order.", "r²SCAN's large moments on Mn made several metals' volumes over 5% too large in our tests."], "values": {"filled_shells": {"Mn 3d": {"electrons_per_atom": 5.8, "centre_eV": -2.9, "lower_mark_eV": -5.0, "upper_mark_eV": -1.1}, "Ni 3d": {"electrons_per_atom": 8.9, "centre_eV": -2.74, "lower_mark_eV": -4.6, "upper_mark_eV": -1.3}, "Si 3p": {"electrons_per_atom": 3.3, "centre_eV": -4.4, "lower_mark_eV": -6.9, "upper_mark_eV": -1.3}}, "states_at_the_fermi_level_per_eV_per_atom": 0.25, "mean_states_per_eV_per_atom_in_ranges_from_the_fermi_level": {"−1.5 to 0 eV": 0.56, "−0.3 to 0 eV": 0.27, "0 to 0.3 eV": 0.29, "0 to 1.5 eV": 0.57}, "shares_at_the_fermi_level_percent": {"Mn 3d": 43, "Ni 3d": 25, "Si 3p": 20, "the rest": 11}, "states_at_the_fermi_level_per_eV_per_atom_of_its_element": {"Mn 3d": 0.33, "Ni 3d": 0.19, "Si 3p": 0.15}}, "structure": {"cell": {"a": 5.984, "b": 3.533, "c": 10.259, "beta": 90.54}, "sites": [["Mn", "2e", 0.0206, 0.25, 0.2103], ["Mn", "2e", 0.5305, 0.25, 0.1166], ["Mn", "2e", 0.648, 0.25, 0.4214], ["Ni", "2e", 0.0072, 0.25, 0.5912], ["Ni", "2e", 0.1439, 0.25, 0.9587], ["Ni", "2e", 0.6376, 0.25, 0.7056], ["Si", "2e", 0.239, 0.25, 0.4167], ["Si", "2e", 0.2705, 0.25, 0.75], ["Si", "2e", 0.7617, 0.25, 0.9148]], "relaxed_in": "r²SCAN", "starting_structure": "a calculated one from the Alexandria database"}, "ground_state": {"method": "r²SCAN", "program": "our DFT code", "energy_above_hull_meV_per_atom": 0, "magnetic_order": "ferromagnetic"}, "notes_on_the_results": {"notes": ["Within 1.5 eV of the Fermi level the density of states, per eV and atom and averaged over about 0.1 eV, is highest (1.13) at the lower end of that range. Within 1.5 eV of the Fermi level it is lowest (0.25) at −0.05 eV."]}, "run_times": {"this_property": ["Our DFT code, r²SCAN single point with density of states (18 atoms, 240 k-points, 1,463-point k-mesh for the density of states, spin-polarised): 4.0 min on 16 vCPUs (Intel Xeon)."]}}